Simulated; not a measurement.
{"formula": "Co3Al", "space_group": "Fm-3m", "property": "band gap", "method": {"name": "HSE06, without phonons or spin–orbit coupling", "program": "dft", "known_error": "In our tests HSE06 closed several narrow gaps, of up to 0.3 eV, and an optical one of 0.75 eV. A zero can also be false where the real crystal has a lower symmetry."}, "notes": ["The remaining notes are on the crystal's structure and ground state.", "r²SCAN puts the magnetic metals Cr, Fe and Co too low in energy beside many of their compounds, so one that has been made can seem unstable, most of all where that element is among its competing phases.", "r²SCAN can give a metal moments that are too large, or that the real one lacks, and can choose the wrong order."], "caution": "The crystal's structure or ground state is in some doubt; see the notes after the results.", "values": {"band_gap_eV": 0.0}, "structure": {"cell": {"a": 5.656}, "sites": [["Co", "4a", 0, 0, 0], ["Co", "8c", 0.25, 0.25, 0.25], ["Al", "4b", 0.5, 0.5, 0.5]], "relaxed_in": "r²SCAN", "starting_structure": "a calculated one from the Open Quantum Materials Database"}, "ground_state": {"method": "r²SCAN", "program": "dft", "energy_above_hull_meV_per_atom": 43, "band_gap_eV": 0.0, "magnetic_order": "ferromagnetic"}, "notes_on_the_results": {"notes": ["Neither spin has a gap at the Fermi level in HSE06.", "The remaining notes are on the crystal's structure and ground state.", "The crystal's relaxation began in space group I4/mmm with 4 atoms in the primitive cell, and ended within 0.03 Å of the higher symmetry of space group Fm-3m.", "Learned potentials relaxed some other structures of this formula and put them higher, and DFT didn't calculate them, so one may still be lower."]}, "run_times": {"this_property": ["HSE06 single point with band energies (4 atoms, 7×7×7 k-mesh, bands at 11 k-points, spin-polarised): 19 s on 16 vCPUs (AMD EPYC).", "HSE06 single point (4 atoms, 7×7×7 k-mesh, spin-polarised): 19 s on 16 vCPUs (AMD EPYC).", "Together these used 10 vCPU-minutes."]}}